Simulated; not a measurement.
{"formula": "La3Cu2Al7", "space_group": "R-3m", "property": "relaxed structure and formation energy", "method": {"name": "r²SCAN", "program": "dft", "known_error": "On alloys and other crystals with few anions or none in our tests, it missed measured formation enthalpies by 0.05 eV per atom and volumes by 1.5% on average. Its competing phases and elements may have used any of our builds. Put on one zero, their energies agreed within 0.13 meV per atom in nine of ten, but about one magnetic run in fifty ended in another state."}, "notes": ["A learned potential took the relaxation's first steps, and DFT finished it. No distortion of lower symmetry was looked for, except any that an order of spins or orbitals brings, so the crystal may be unstable against one.", "The hull is built from a list of measured and predicted phases of these elements, in the same method. Most of those were relaxed by a learned potential and then loosely by DFT, which in a few left the potential's cell as it was.", "In our tests the cohesive energies of 22 transition metals missed by 0.4 eV per atom on average, and a compound carries its elements' errors in proportion.", "The states at the Fermi level are averaged over about 0.1 eV.", "A label such as La1 counts that element's sites, in the structure's order.", "The formation energy is relative to double hcp La, fcc Cu and fcc Al.", "Our list of phases has no other structure of this formula, so none was compared."], "structure": {"cell": {"a": 5.638, "c": 26.174}, "sites": [["La", "3a", 0, 0, 0], ["La", "6c", 0, 0, 0.1428], ["Cu", "6c", 0, 0, 0.3357], ["Al", "3b", 0, 0, 0.5], ["Al", "18h", 0.1639, 0.8361, 0.2572]], "relaxed_in": "r²SCAN", "before_relaxation": {"source": "a calculated one from the Open Quantum Materials Database", "space_group": "R-3m", "cell": {"a": 5.646, "c": 26.175}, "sites": [["La", "3a", 0, 0, 0], ["La", "6c", 0, 0, 0.1423], ["Cu", "6c", 0, 0, 0.3357], ["Al", "3b", 0, 0, 0.5], ["Al", "18h", 0.1636, 0.8364, 0.2565]]}}, "values": {"formation_energy_eV_per_atom": -0.514, "energy_above_hull_meV_per_atom": 0, "cohesive_energy_eV_per_atom": 4.24, "band_gap_eV": 0.0, "states_at_fermi_level_per_eV_per_atom": 0.45, "unenhanced_sommerfeld_coefficient_mJ_per_K2_per_mol_of_atoms": 1.07, "density_g_per_cm3": 5.07, "volume_Å3_per_atom": 20.01, "magnetic_order": "none", "dimensions_of_bonding": 3, "is_polar": false, "nearest_neighbours_Å": {"Cu–Al": 2.54, "Al–Al": 2.77, "La–Cu": 3.26, "La–Al": 3.31}, "neighbours": {"La1": "6 Cu at 3.26 Å, 12 Al at 3.45 Å and 2 La at 3.74 Å", "La2": "12 Al (9 at 3.31 and 3 at 3.40 Å) and 4 La (3 at 3.49 and 1 at 3.74 Å)", "Cu": "6 Al (3 at 2.54 and 3 at 2.60 Å), 3 La at 3.26 Å and 3 Cu at 3.26 Å", "Al1": "6 Al at 2.89 Å and 6 La at 3.31 Å [icosahedron]", "Al2": "2 Cu at 2.54 and 2.60 Å, 5 Al (2 at 2.77, 2 at 2.87 and 1 at 2.89 Å) and 5 La (2 at 3.31, 1 at 3.40 and 2 at 3.45 Å) [icosahedron]"}, "lowest_mixture_of_other_formulas": [{"formula": "LaAl2", "space_group": "Fd-3m", "share_of_atoms": 0.5, "formation_energy_eV_per_atom": -0.541, "structure_is_from": "the Materials Project"}, {"formula": "LaCu2Al3", "space_group": "P6/mmm", "share_of_atoms": 0.5, "formation_energy_eV_per_atom": -0.484, "structure_is_by_analogy": true}], "energy_above_that_mixture_meV_per_atom": -1}, "notes_on_the_results": {"notes": ["The relaxed crystal is itself among the listed phases, one built by analogy with a form of Y₃Cu₂Al₇.", "No lower state came from starting with parallel or opposed spins."]}, "run_times": {"relaxation_and_ground_state": ["The learned potential PET-MAD, first guess at the structure, which DFT may not use (12 atoms): 10 s on 4 vCPUs (AMD EPYC).", "r²SCAN single point, 9 runs (12 atoms): from 10 s (196 k-points, light settings) to 29 s (196 k-points, spin-polarised, light settings) on 4 vCPUs (AMD EPYC), summing to 2.5 min.", "r²SCAN single point, 3 runs (24 atoms, spin-polarised, light settings): from 11 s (98 k-points) to 23 s (100 k-points) on 16 vCPUs (AMD EPYC), summing to 49 s.", "r²SCAN relaxation, 2 runs (12 atoms, 5 steps): 9 s (196 k-points) and 12 s (392 k-points) on 16 vCPUs (AMD EPYC).", "r²SCAN single point with band energies (12 atoms, 196 k-points, bands at 98 k-points): 10 s on 16 vCPUs (AMD EPYC).", "Together these used 32 vCPU-minutes."]}}